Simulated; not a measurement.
{"material": "Fm-3m TaN(100) on P4/nmm ZrSiSe(001)", "family": "joints between two conductors", "design": {"substrate": "ZrSiSe", "film": "TaN Fm-3m", "fit": 1}, "method": "One abrupt interface between two stoichiometric slabs in vacuum, at 0 K, with the film strained to the substrate. Indices are on the axes of each space group's standard setting. Each crystal was relaxed beforehand in r²SCAN+rVV10 in VASP. The learned potential PET-MAD ranked its faces and endings, and with D3 chose the arrangement, and but for magnetic metals and some other magnets set the film's thinning and inner displacements and each slab's far face, which DFT holds as they are. r²SCAN+rVV10 in our DFT code (PAW, 480 eV, dipole correction) relaxed up to 6 Å on each side of the interface, and the same atoms of each slab alone, for up to three pairs of endings. The values are those of the pair with the highest work of separation less the cost of its two cuts, which is the potential's less what the bare slabs gain in DFT.", "check_against_measurements": {"summary": "The works were compared with published values for 30 pairs. The 6 pairs of solid elements, whose values rest on estimated surface energies, were 0.27 J/m² off (root mean square), but the 24 of a metal on a carbide, nitride or boride, mostly measured as liquid drops and then raised by 28% (the median by which the solid metals' calculated surface energies exceed their liquids' measured surface tensions), were 1.3 J/m² too high on average, and their differences hardly beat predicting none (1.15 against 1.26 J/m²). The work functions of 41 faces, nearly all of elements, were 0.31 eV off, and 0.11 eV too low on average. Works between other compounds, and the distance, are unchecked. About a fifth of the library was added after this comparison: most of its magnets, ordered alloys and semimetals, every crystal of over 24 atoms, and those with Pr, Nd or a noble gas.", "properties": {"work of separation": {"bar": "missed, with an error in a change of 1.18 J/m², against a bar of 0.45 and 1.44 for predicting no change", "least_change_taken_as_resolved": "1.45 J/m²"}, "contact potential": {"bar": "missed, with an error in a change of 0.41 eV, against a bar of 0.30 and 0.82 for predicting no change", "least_change_taken_as_resolved": "0.45 eV"}}}, "warnings": ["Nothing tests how far the two crystals would react in time, or whether this interface could be grown. Other faces, endings or oxygen contents can give very different values."], "caution": "Some of these results are doubtful; see the notes after them.", "substrate": {"formula": "ZrSiSe", "space_group": "P4/nmm", "lattice_lengths_A": [3.61, 3.61, 8.538], "face": "(001)", "cells_in_the_ending": 1, "outer_planes_before_relaxing": "Se, Zr at 1.0 Å", "on_the_relaxed_bare_face": "each element's outermost atom lies at a depth of 0.0 Å for Se, 1.1 Å for Zr and 3.3 Å for Si", "bare_work_function_eV": 4.88}, "film": {"formula": "TaN", "space_group": "Fm-3m", "lattice_lengths_A": [4.389, 4.389, 4.389], "face": "(100)", "cells_in_the_ending": 1, "outer_planes_before_relaxing": "TaN, TaN at 2.2 Å", "on_the_relaxed_bare_face": "each element's outermost atom lies at a depth of 0.0 Å for N and 0.4 Å for Ta", "note": "The lattice lengths are the unstrained crystal's, and the bare levels the strained film's.", "bare_work_function_eV": 2.79}, "fit": "5 cells of TaN(100) on 4 of ZrSiSe(001), with [031] along [100], in 52.1 Å² and 108 atoms; the film is strained by +4.0% and +4.0% in the plane and −1.4% along its normal", "values": {"work_of_separation_J_per_m2": 1.39, "shortest_distance_across_A": 2.76, "contact_potential_eV": -2.09}, "standard_errors": {}, "definitions": {"work_of_separation_J_per_m2": "The energy to part the interface into two relaxed slabs, with the film still strained.", "shortest_distance_across_A": "The shortest distance between an atom of the substrate and one of the film.", "contact_potential_eV": "The film's work function less the substrate's, on the bare faces that join."}, "search": ["the learned potential PET-MAD, with D3's dispersion, relaxed 32 placings, and has a work of separation of 1.43 J/m² for this one", "ZrSiSe ends, before relaxing and in one cell of its face, in Se, Zr at 1.0 Å", "TaN ends, before relaxing and in one cell of its face, in TaN, TaN at 2.2 Å"], "other_endings": [], "bonding": "shortest distance across 2.76 Å (Ta–Se, the film's atom first); contacts within 1.17 times their covalent radii and 0.7 Å of both atoms' shortest: Ta–Se 7.7 per nm² at 2.76–2.82 Å, Ta–Zr 1.9 per nm² at 3.81 Å", "structure": {"cell_A": [[7.219, 0.0, 0.0], [0.0, 7.219, 0.0], [0.0, 0.0, 43.2]], "symbols": "Se Zr Si Si Zr Se Se Zr Si Si Zr Se Se Zr Si Si Zr Se Se Zr Si Si Zr Se Se Zr Si Si Zr Se Se Zr Si Si Zr Se Se Zr Si Si Zr Se Se Zr Si Si Zr Se Ta N Ta N Ta N Ta N Ta N Ta N Ta N Ta N Ta N Ta N Ta N Ta N Ta N Ta N Ta N Ta N Ta N Ta N Ta N Ta N Ta N Ta N Ta N Ta N Ta N Ta N Ta N Ta N Ta N Ta N", "substrate_atoms": 48, "positions_from_the_learned_potential_A": [[1.8, 0.0, 7.3], [7.22, 1.81, 8.43], [7.22, 0.0, 10.58], [1.8, 1.8, 10.58], [1.8, 0.0, 12.73], [0.0, 1.8, 13.76], [1.8, 0.0, 15.93], [0.0, 1.8, 16.96], [0.0, 0.01, 19.09], [1.8, 1.81, 19.11], [1.8, 7.22, 21.2], [7.11, 1.86, 22.37], [1.8, 3.61, 7.3], [7.22, 5.42, 8.43], [7.22, 3.61, 10.58], [1.8, 5.41, 10.58], [1.8, 3.61, 12.73], [0.0, 5.41, 13.76], [1.8, 3.61, 15.93], [0.0, 5.41, 16.96], [0.01, 3.61, 19.11], [1.81, 5.41, 19.11], [1.81, 3.61, 21.26], [0.06, 5.52, 22.36], [5.41, 0.0, 7.3], [3.61, 1.81, 8.43], [3.61, 0.0, 10.58], [5.41, 1.8, 10.58], [5.41, 0.0, 12.73], [3.61, 1.8, 13.76], [5.41, 0.0, 15.93], [3.61, 1.8, 16.96], [3.61, 7.21, 19.1], [5.4, 1.8, 19.09], [5.42, 0.0, 21.19], [3.54, 1.7, 22.36], [5.41, 3.61, 7.3], [3.61, 5.42, 8.43], [3.61, 3.61, 10.58], [5.41, 5.41, 10.58], [5.41, 3.61, 12.73], [3.61, 5.41, 13.76], [5.41, 3.61, 15.93], [3.61, 5.41, 16.96], [3.6, 3.6, 19.11], [5.42, 5.41, 19.1], [5.42, 3.6, 21.2], [3.73, 5.35, 22.36], [0.93, 1.47, 35.6], [1.67, 3.64, 35.9], [1.88, 3.71, 33.66], [1.17, 1.55, 33.56], [0.87, 1.42, 31.43], [1.57, 3.57, 31.46], [1.97, 3.76, 29.33], [1.24, 1.58, 29.31], [0.89, 1.35, 27.16], [1.72, 3.47, 27.22], [1.79, 3.67, 25.15], [1.22, 1.48, 25.04], [2.37, 5.8, 35.6], [3.12, 0.75, 35.9], [3.33, 0.82, 33.66], [2.61, 5.88, 33.56], [2.32, 5.75, 31.43], [3.02, 0.69, 31.46], [3.41, 0.86, 29.31], [2.57, 5.99, 29.31], [2.33, 5.71, 27.16], [3.07, 0.66, 27.15], [3.34, 1.11, 25.03], [2.37, 5.86, 24.97], [5.26, 0.02, 35.6], [6.0, 2.2, 35.9], [6.21, 2.27, 33.66], [5.5, 0.11, 33.56], [5.2, 7.19, 31.43], [5.91, 2.13, 31.46], [6.2, 1.99, 29.29], [5.45, 7.09, 29.27], [5.32, 0.25, 27.09], [6.05, 2.38, 27.17], [6.44, 2.12, 25.03], [5.34, 7.22, 24.95], [6.7, 4.35, 35.6], [0.23, 6.53, 35.9], [0.44, 6.6, 33.66], [6.94, 4.44, 33.56], [6.65, 4.31, 31.43], [0.13, 6.46, 31.46], [0.42, 6.65, 29.31], [6.82, 4.34, 29.32], [6.94, 4.37, 27.15], [0.18, 6.51, 27.14], [0.32, 6.18, 25.02], [6.79, 4.21, 25.01], [3.81, 2.91, 35.6], [4.56, 5.08, 35.9], [4.77, 5.16, 33.66], [4.06, 2.99, 33.56], [3.76, 2.86, 31.43], [4.46, 5.02, 31.46], [4.6, 5.08, 29.3], [4.11, 2.96, 29.31], [3.87, 2.83, 27.13], [4.64, 5.14, 27.14], [4.29, 5.13, 25.06], [3.97, 3.09, 24.97]], "relaxed_positions_A": [[1.8, 0.0, 7.3], [7.22, 1.81, 8.43], [7.22, 0.0, 10.58], [1.8, 1.8, 10.58], [1.8, 0.0, 12.73], [0.0, 1.8, 13.76], [1.8, 0.0, 15.93], [0.0, 1.8, 16.96], [0.0, 0.01, 19.12], [1.8, 1.81, 19.13], [1.8, 7.22, 21.24], [7.13, 1.86, 22.4], [1.8, 3.61, 7.3], [7.22, 5.42, 8.43], [7.22, 3.61, 10.58], [1.8, 5.41, 10.58], [1.8, 3.61, 12.73], [0.0, 5.41, 13.76], [1.8, 3.61, 15.93], [0.0, 5.41, 16.96], [0.01, 3.62, 19.13], [1.81, 5.41, 19.13], [1.8, 3.61, 21.3], [0.05, 5.51, 22.4], [5.41, 0.0, 7.3], [3.61, 1.81, 8.43], [3.61, 0.0, 10.58], [5.41, 1.8, 10.58], [5.41, 0.0, 12.73], [3.61, 1.8, 13.76], [5.41, 0.0, 15.93], [3.61, 1.8, 16.96], [3.61, 7.21, 19.12], [5.41, 1.81, 19.12], [5.41, 0.01, 21.22], [3.56, 1.72, 22.36], [5.41, 3.61, 7.3], [3.61, 5.42, 8.43], [3.61, 3.61, 10.58], [5.41, 5.41, 10.58], [5.41, 3.61, 12.73], [3.61, 5.41, 13.76], [5.41, 3.61, 15.93], [3.61, 5.41, 16.96], [3.6, 3.6, 19.13], [5.42, 5.41, 19.12], [5.42, 3.61, 21.24], [3.7, 5.37, 22.35], [1.02, 1.48, 35.63], [1.77, 3.66, 35.92], [1.98, 3.73, 33.68], [1.26, 1.57, 33.58], [0.97, 1.44, 31.45], [1.67, 3.59, 31.49], [1.98, 3.75, 29.35], [1.29, 1.58, 29.32], [0.92, 1.33, 27.17], [1.84, 3.36, 27.2], [1.91, 3.69, 25.11], [1.26, 1.5, 25.06], [2.46, 5.82, 35.63], [3.21, 0.77, 35.92], [3.42, 0.84, 33.68], [2.71, 5.9, 33.58], [2.41, 5.77, 31.45], [3.11, 0.71, 31.49], [3.44, 0.84, 29.34], [2.46, 6.04, 29.29], [2.41, 5.68, 27.14], [3.09, 0.62, 27.16], [3.37, 1.12, 25.04], [2.47, 5.94, 24.95], [5.35, 0.04, 35.63], [6.1, 2.22, 35.92], [6.31, 2.29, 33.68], [5.59, 0.13, 33.58], [5.3, 7.21, 31.45], [6.0, 2.15, 31.49], [6.26, 1.98, 29.35], [5.38, 7.03, 29.29], [5.33, 0.25, 27.14], [6.14, 2.38, 27.24], [6.45, 2.14, 25.1], [5.41, 7.23, 25.01], [6.8, 4.37, 35.63], [0.32, 6.55, 35.92], [0.53, 6.62, 33.68], [7.04, 4.46, 33.58], [6.74, 4.33, 31.45], [0.22, 6.48, 31.49], [0.32, 6.73, 29.37], [6.84, 4.33, 29.36], [7.16, 4.42, 27.25], [0.22, 6.53, 27.18], [0.45, 6.2, 25.05], [6.95, 4.23, 25.12], [3.91, 2.93, 35.63], [4.65, 5.1, 35.92], [4.86, 5.18, 33.68], [4.15, 3.01, 33.58], [3.85, 2.88, 31.45], [4.56, 5.04, 31.49], [4.42, 4.98, 29.34], [4.14, 2.86, 29.27], [4.0, 2.79, 27.07], [4.71, 5.09, 27.16], [4.35, 5.16, 25.08], [4.12, 3.11, 24.94]], "largest_force_eV_per_A": 0.054}, "notes_on_the_results": {"warnings": ["ZrSiSe has few states at its Fermi level, which its faces, strain or doping can therefore move, and it's calculated without spin–orbit coupling."]}, "run_times": ["structure search with the learned potential PET-MAD and D3 (108 atoms): 266 s on 16 vCPUs (AMD EPYC).", "r²SCAN+rVV10 relaxation of a slab in our DFT code, 3 runs (48 to 108 atoms): 27 to 274 s each on 16 vCPUs (AMD EPYC, Intel Xeon).", "r²SCAN+rVV10 single point of a slab in our DFT code (108 atoms): 297 s on 60 vCPUs (Intel Xeon).", "r²SCAN+rVV10 single point of a slab in our DFT code, 2 runs (48 to 60 atoms): 94 to 119 s each on 16 vCPUs (AMD EPYC)."]}